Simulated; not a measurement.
{"formula": "Ti3NbO8", "space_group": "Cmc2_1", "property": "magnetic ground state among collinear orders", "method": {"name": "r²SCAN+U (U = 1.4 eV on Ti)", "program": "dft", "known_error": "On oxides and halides with a U in our tests, it told rightly whether a magnet has a net moment or is an antiferromagnet in 158 of 184, missed measured ordered moments by 0.3 μB on average, and gave an order to 10 of 11 that really have none. Its competing phases and elements may have used any of our builds. Put on one zero, their energies agreed within 0.13 meV per atom in nine of ten, but about one magnetic run in fifty ended in another state."}, "notes": ["The moments are spins alone, and a site's is that within a sphere whose radius is about 0.4 of its atom's shortest bond.", "A label such as Ti2 counts that element's sites, in the structure's order."], "caution": "Some of these results are doubtful; see the notes after them.", "structure": {"cell": {"a": 5.932, "b": 10.398, "c": 9.249}, "sites": [["Ti", "4a", 0, 0.1716, 0], ["Ti", "8b", 0.2386, 0.4224, 0.0013], ["Nb", "4a", 0, 0.3232, 0.2812], ["O", "4a", 0, 0.0062, 0.0927], ["O", "4a", 0, 0.1678, 0.388], ["O", "4a", 0, 0.3319, 0.8919], ["O", "4a", 0, 0.4764, 0.131], ["O", "8b", 0.2153, 0.2639, 0.1238], ["O", "8b", 0.2414, 0.4104, 0.3891]], "relaxed_in": "r²SCAN+U (U = 1.4 eV on Ti)", "starting_structure": "a calculated one from the Alexandria database"}, "values": {"magnetic_order": "antiferromagnetic", "kind_of_order_is_decided_in_this_method": false, "net_moment_μB_per_formula_unit": 0.0, "site_moments_μB": {"Ti2": [0.28, -0.28], "Ti1": [0.1, -0.1]}, "list_of_orders": [{"order": "the ground state's order (spins opposed in none of the Ti2–Ti2 pairs at 3.10 Å, all at 4.90 Å and none at 5.20 Å)", "energy_meV_per_magnetic_atom": -0.5}, {"order": "spins opposed in none of the Ti2–Ti2 pairs at 3.10 Å, half at 4.90 Å and none at 5.20 Å", "energy_meV_per_magnetic_atom": -0.3}, {"order": "parallel spins", "energy_meV_per_magnetic_atom": 0}, {"order": "spins opposed in all of the Ti2–Ti2 pairs at 3.10 Å, none at 4.90 Å and half at 5.20 Å", "energy_meV_per_magnetic_atom": 0.9}]}, "ground_state": {"method": "r²SCAN+U", "program": "dft", "energy_above_hull_meV_per_atom": 103}, "notes_on_the_results": {"notes": ["By their coarse meshes of k-points, the list's energies can be several meV off.", "The crystal's relaxation began in space group P6_3mc with 24 atoms in the primitive cell, and didn't keep that symmetry.", "Another structure of this formula, one from the Materials Project in space group C2/m, lies 95 meV per atom below the crystal.", "The magnetic order is undecided, since the lowest states are too close to rank with confidence. One of them has a net moment of 1.0 μB per formula unit, and the values are for another. Spins are parallel out to 3.10 Å, and opposed in all of the Ti2–Ti2 pairs at 4.90 Å and in none at 5.20 Å. The spins form alternating (001) layers, 4.6 Å apart.", "This is the lowest state found from 18 collinear starts. The list's distances and energies, per magnetic atom, are from rougher runs with fewer k-points, on the structure relaxed from parallel spins. With the two compared states relaxed and with the full k-points, this state lies 0.5 meV per magnetic atom below parallel spins. The gap depends on the order: in r²SCAN+U and on the same k-points, another state, with a net moment of 1.0 μB per formula unit, has a gap that is 0.21 eV narrower. The list leaves out further states, from +1.4 up. The atoms that count as magnetic here are 2/3 of the Ti.", "Where a spin is spread over several atoms, as here, the gap in r²SCAN+U was mostly from a tenth to nearly all of HSE06's in our tests."]}}